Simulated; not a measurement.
{"material": "amorphous La₄₀Hf₃₃Al₂₇ oxide", "nominal_atomic_percent": {"Al": 10.13, "Hf": 12.38, "La": 15.01, "O": 62.48}, "how_its_cells_were_made": "The learned potential PET-MAD-S 1.6 cooled 6 melts of about 98 atoms (starting temperature 4200 to 4500 K) at 92 to 99 K/ps, with its pressure corrected to DFT's, to 45% of their starting temperature, and then to 300 K in a few ps. VASP, in r²SCAN+rVV10 without spin, then relaxed each glass's atoms and volume at 0 K. Springs kept the hot anions from pairing. So fast a quench leaves more disorder than a real glass has, and the composition may really crystallise or unmix.", "cell": "Number 1 of 6. One cell's values scatter about the glass's.", "atoms_in_the_cell": {"Al": 10, "Hf": 12, "La": 14, "O": 60}, "structure": {"method": "A learned potential's quench, last relaxed in r²SCAN+rVV10 by our DFT code.", "cubic_cell_side_angstrom": 11.057, "positions_angstrom": {"Al": [[7.86, 3.71, 1.42], [4.18, 3.42, 10.3], [10.65, 10.62, 3.7], [9.89, 9.55, 0.06], [9.99, 2.35, 3.65], [5.23, 9.52, 2.37], [5.77, 0.36, 4.82], [5.08, 9.33, 10.62], [5.52, 8.2, 8.44], [9.46, 7.94, 2.94]], "Hf": [[0.03, 10.65, 7.02], [10.93, 3.17, 6.88], [5.38, 3.52, 5.79], [8.89, 7.71, 8.19], [5.0, 3.38, 2.64], [8.04, 1.7, 6.7], [5.95, 6.41, 3.29], [9.36, 1.75, 9.69], [2.17, 9.79, 1.34], [1.84, 1.25, 9.26], [0.66, 6.76, 1.27], [5.39, 0.86, 8.53]], "La": [[1.71, 8.47, 9.12], [1.93, 4.77, 4.0], [7.73, 7.14, 0.35], [6.91, 4.24, 8.81], [3.51, 8.51, 5.57], [3.81, 6.33, 0.58], [10.66, 5.05, 9.69], [0.09, 7.29, 5.82], [8.65, 4.9, 4.84], [1.66, 2.54, 1.3], [7.69, 0.41, 1.7], [7.63, 8.81, 5.36], [2.61, 1.3, 5.0], [3.12, 5.25, 7.76]], "O": [[2.31, 6.48, 5.64], [1.68, 6.43, 10.41], [0.46, 8.87, 0.24], [8.5, 3.2, 10.87], [3.17, 2.68, 3.15], [1.45, 4.96, 1.63], [4.67, 5.01, 9.78], [9.6, 9.31, 6.98], [6.2, 4.51, 4.17], [6.96, 8.14, 7.51], [7.41, 3.6, 6.44], [3.34, 3.58, 5.78], [4.22, 5.38, 2.84], [1.43, 9.11, 6.72], [5.86, 10.19, 0.83], [9.49, 2.5, 5.36], [7.32, 0.15, 5.71], [9.45, 0.75, 3.2], [0.65, 2.61, 3.51], [7.51, 1.49, 8.65], [3.97, 3.55, 0.93], [2.62, 3.09, 9.66], [9.81, 9.13, 4.19], [5.41, 2.33, 9.81], [5.41, 1.98, 4.22], [9.34, 0.19, 10.98], [8.87, 6.8, 6.18], [5.56, 7.6, 4.78], [9.03, 8.96, 1.55], [10.85, 6.88, 3.17], [5.47, 7.8, 1.91], [10.84, 7.1, 8.26], [8.27, 6.07, 9.28], [5.66, 1.78, 6.81], [6.84, 5.18, 1.51], [5.31, 4.91, 7.18], [2.21, 0.52, 0.13], [6.35, 10.3, 3.49], [3.4, 8.98, 10.83], [9.03, 3.54, 2.74], [9.9, 6.27, 0.55], [10.94, 4.7, 5.43], [5.53, 9.94, 9.02], [0.44, 0.13, 5.12], [6.62, 2.47, 1.77], [5.69, 7.7, 10.16], [0.66, 10.61, 8.94], [0.94, 4.47, 7.88], [2.27, 7.77, 1.93], [3.93, 7.77, 7.83], [9.44, 3.52, 8.21], [3.62, 10.05, 2.71], [1.23, 1.65, 7.15], [8.93, 8.72, 9.91], [7.97, 7.06, 3.38], [9.79, 1.1, 7.64], [3.47, 0.59, 8.4], [0.14, 2.36, 10.11], [0.79, 10.6, 2.47], [4.32, 10.72, 5.5]]}}, "density": {"method": "The volume that VASP's r²SCAN+rVV10 gave after the learned potential's quench.", "known_error": "It was 4% from the measured density (root mean square) in 45 oxide glasses and dense films.", "g_per_cm3": 6.53}, "thermal_conductivity": {"method": "Calculated by the harmonic theory of Allen and Feldman, in r²SCAN+rVV10 without spin, by our plane-wave PAW DFT code. That relaxed the cell's atoms again at its volume, to 0.003 eV/Å, and found its force constants by perturbation theory, at 500 eV and Γ. They were interpolated to 4×4×4 wavevectors, with the long-ranged forces of the Born charges. A mode's diffusivity sums its couplings to the others by the heat flux, and we gave that sum's delta function a Gaussian's standard deviation of 1.1 meV, which is four spacings of the lower half of the modes. The modes have Bose–Einstein statistics, and the structure is frozen at every temperature. Anharmonicity, the long free paths of sound waves, any electrons' heat and a film's interfaces are left out.", "known_error": "It usually reads low, and it failed its check on films. For about 55 bulk oxide glasses at room temperature, it gave a median 0.8 of the measured value, and 0.65 to 1.1 for eight in ten. About a quarter of those were measured as diffusivities, which we multiplied by our own heat capacities. For 19 oxide and nitride films the median was 0.8 too, but that range was 0.5 to 1.6, and it predicted the changes between one laboratory's films no better than assuming none. In–Zn and In–Ga–Zn oxides read 0.45 to 0.75, and no oxide of Hf or Zr could be checked. Other temperatures are nearly unchecked, and the cold values can be much lower still, as Si₃N₄'s was at 100 K.", "cautions": ["Some of these results are doubtful; see the notes after them."], "at_300_k_w_per_m_k": 0.779, "along_x_y_and_z_at_300_k_w_per_m_k": [0.769, 0.773, 0.795], "by_temperature_w_per_m_k": {"100 K": 0.41, "150 K": 0.556, "200 K": 0.659, "250 K": 0.73, "300 K": 0.779, "400 K": 0.84, "500 K": 0.874, "600 K": 0.894}, "notes_on_the_results": {"cautions": ["In this cell, some interpolated modes away from Γ are imaginary, and are left out."]}}, "dielectric_response": {"method": "Perturbation theory in r²SCAN+rVV10 by our DFT code, on a shifted 2×2×2 mesh, with the ions' part from the harmonic modes at Γ. One soft mode can dominate that part in a cell.", "known_error": "These weren't themselves checked against measurements. In 356 oxide cells both constants were a median 2% above those of a method in VASP, whose static constant erred by about 25% against measured oxides. That one was 1.6 to 1.8 times too high for five of nine films with much La or Zr, and only 0.4 to 0.6 of the four highest measured constants, those of Nb₂O₅, SrTa₂O₆, LaLuO₃ and a bismuth borate.", "electronic_dielectric_constant": 3.83, "static_dielectric_constant": 22.8, "mean_born_charges_e": {"Al": 2.81, "Hf": 4.71, "La": 4.11, "O": -2.37}}, "run_times": ["r²SCAN+rVV10 relaxation, perturbation theory with a field and Allen–Feldman sums in our DFT code (96 atoms): 647 s on 16 vCPUs (AMD EPYC)."]}